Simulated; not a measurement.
{"formula": "ScTiAl2", "space_group": "P4/mmm", "property": "orbital make-up of the electronic states", "method": {"name": "r²SCAN, with Löwdin's projections of the states", "program": "our DFT code", "known_error": "In our tests on 61 crystals, our DFT code and VASP agreed within 0.05 eV on a centre and 1 point on a share nine times in ten, but another choice of orbitals often changes a share by 10 to 60% of itself, and typically moves a centre by 0.1 eV, or by 0.3 for an early metal's d and 0.7 for a metal's p."}, "notes": ["Our DFT code projects the states on free atoms' orbitals, made orthogonal by Löwdin's method, and our own script averages over energy, so counts and shares are approximate.", "A shell's centre is the mean energy of the middle 80% of its filled states, over all its element's atoms, and its marks are the means around their 10% and 90% points. Its count includes its share of the bonds, so a formally empty shell has one too.", "Energies are from the Fermi level, and states are counted down to −17 eV. A shell may have gaps between its marks, so its centre is a mean and needn't be a level. Weight in a distant band can pull a mark far out, and the centre too.", "Densities of states are of both spins, and are converged to about 5%, except beside narrow peaks and in dips. Those at the Fermi level are averaged over about 0.1 eV, so beside a steep edge they take in its tail.", "The rest of the states lies in shells that aren't named, such as most elements' outer s, or in no orbital, as between the atoms. Most metals' empty p shells aren't projected on, so their neighbours' counts and shares take in part of that weight.", "The d shell of Sc is wide enough to take in part of the neighbours' states, so its weight in the filled states and at the Fermi level can be too high.", "The remaining notes are on the crystal's structure and ground state.", "r²SCAN can give a metal moments that are too large, or that the real one lacks, and can choose the wrong order."], "values": {"filled_shells": {"Sc 3d": {"electrons_per_atom": 2.0, "centre_eV": -1.72, "lower_mark_eV": -4.5, "upper_mark_eV": -0.3}, "Ti 3d": {"electrons_per_atom": 2.9, "centre_eV": -1.45, "lower_mark_eV": -3.6, "upper_mark_eV": -0.4}, "Al 3p": {"electrons_per_atom": 2.4, "centre_eV": -2.73, "lower_mark_eV": -6.2, "upper_mark_eV": -0.8}}, "states_at_the_fermi_level_per_eV_per_atom": 0.47, "mean_states_per_eV_per_atom_in_ranges_from_the_fermi_level": {"−1.5 to 0 eV": 0.69, "−0.3 to 0 eV": 0.51, "0 to 0.3 eV": 0.4, "0 to 1.5 eV": 0.74}, "shares_at_the_fermi_level_percent": {"Ti 3d": 36, "Sc 3d": 33, "Al 3p": 23, "the rest": 7}, "states_at_the_fermi_level_per_eV_per_atom_of_its_element": {"Sc 3d": 0.63, "Ti 3d": 0.69, "Al 3p": 0.22}}, "structure": {"cell": {"a": 4.097, "c": 4.254}, "sites": [["Sc", "1a", 0, 0, 0], ["Ti", "1c", 0.5, 0.5, 0], ["Al", "2e", 0, 0.5, 0.5]], "relaxed_in": "r²SCAN", "starting_structure": "a calculated one from the Alexandria database"}, "ground_state": {"method": "r²SCAN", "program": "our DFT code", "energy_above_hull_meV_per_atom": 24, "magnetic_order": "antiferromagnetic"}, "notes_on_the_results": {"notes": ["Within 1.5 eV of the Fermi level the density of states, per eV and atom and averaged over about 0.1 eV, is highest (1.30) at +0.95 eV. Within 1.5 eV of the Fermi level it is lowest (0.35) at +0.35 eV."]}, "run_times": {"this_property": ["Our DFT code, r²SCAN single point with density of states (8 atoms, 324 k-points, 2,048-point k-mesh for the density of states, spin-polarised): 14 s on 16 vCPUs (Intel Xeon)."]}}